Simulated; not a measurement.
{"guest": "Ta", "face": "ScSi(010)", "about": "Ta in place of Si, from the face inwards. That bears on whether it gathers at the face of a growing film of ScSi, or is buried in it. The face was cut from the crystal with a = 3.98, b = 9.87, c = 3.66 Å, with Sc outermost.", "method": "Plane-wave PAW DFT in VASP 6.6.1, with its usual datasets at 450 eV. rev-vdW-DF2 made the structures, from the proposals of the learned potential PET-MAD. RPBE, BEEF-vdW and r²SCAN+rVV10 are single points on those, with all lengths scaled to each one's own lattice. The face is an ideal one, in a small cell with no other defect, and energies are electronic unless they say otherwise. The slab is Sc24Si24, 12.5 Å thick with its lowest 16 atoms held, in a cell of 0.58 nm² by 26.1 Å. Its k-mesh is 3×3 for structures and 4×4 shifted for energies, which are extrapolated from a Gaussian smearing of 0.2 eV, and have a dipole correction. The slab's runs have no spin, and each state was tested for a magnet from one start in rev-vdW-DF2. Against rev-vdW-DF2's, lengths are +1.2% in RPBE, +0.1% in BEEF-vdW, +0.2% in r²SCAN+rVV10. The guest is counted from solid Ta, and the atom that it replaces from solid Si, which needn't be in equilibrium with this compound.", "search": "One Si atom was replaced in each of 3 of its planes. At each site, PET-MAD relaxed 32 starts up to 1.5 Å off the site, and DFT the lowest one or two that stayed within 2.4 Å of it and left the other atoms on theirs. Any structure in which whole planes of the film had slid was set aside, even if lower, since these values are for the unfaulted film. The guest may be lower between the atoms, on top of the face, or where a neighbour has filled the site, none of which is sought here, and nor is any barrier.", "known_errors": ["Our check against measurements, mostly quoted ones, had only lone atoms in pure metals, with no halogen and only two on a lattice site. It added the interstitials' zero-point energies. For the deepest H's energy against the enthalpy of solution in the bulk, in 14 cases (H), rev-vdW-DF2 was off by a mean 0.11 eV (24% of their mean size), and by 21% in the changes between them, which met our mark. The first figure is 42% in RPBE, 52% in BEEF-vdW and 23% in r²SCAN+rVV10. For the face's state against the deepest, beside the enthalpy of segregation, in 15 cases (C, S, Si and H), rev-vdW-DF2 was off by a mean 0.29 eV (23% of their mean size), and by 56% in the changes between them, which missed our mark. The first figure is 25% in RPBE, 25% in BEEF-vdW and 30% in r²SCAN+rVV10. Those on a lattice site were off by 0.70 eV (50%) and 0.75 eV (79%), against measurements that we had marked beforehand as weak.", "In random samples, the differences between a case's states and tops moved by a mean 0.01 eV (1% of their mean size) and at most 0.10 eV, in 174 cases, with two more k-points each way in rev-vdW-DF2. Lone atoms' formation energies then moved by a mean 0.01 eV (1% of their mean size) and at most 0.14 eV, in 171 cases. The Bader charges' grid wasn't tested.", "Our DFT code, a second code with its own datasets, differed on the energies between states and tops by a mean 0.02 eV (1% of their mean size) and at most 0.14 eV, in 122 cases, and in r²SCAN+rVV10 by a mean 0.02 eV (1% of their mean size) and at most 0.15 eV, in 122 cases. It didn't repeat the formation energies.", "On lattice sites, a larger slab moved those differences in rev-vdW-DF2 by a mean 0.11 eV (13% of their mean size) and at most 0.53 eV, in 18 cases, and the formation energies by a mean 0.09 eV (5% of their mean size) and at most 0.59 eV, in 20 cases.", "Between the atoms, a larger slab moved those differences in rev-vdW-DF2 by a mean 0.08 eV (4% of their mean size) and at most 0.37 eV, in 9 cases, and the formation energies by a mean 0.05 eV (4% of their mean size) and at most 0.20 eV, in 9 cases.", "With three times the starts, on the same potential, 1 of 119 states and 1 of 15 tops were new or over 0.05 eV lower."], "sites": [{"site_under_the_outermost_atoms_Å": 0.4, "the_guest_lies": "in the site", "formation_energy_eV": {"rev-vdW-DF2": 3.62, "RPBE": 3.53, "BEEF-vdW": 3.65, "r²SCAN+rVV10": 3.91, "range": "0.38 eV, 10% of their mean size", "signs": "agree"}, "energy_over_that_at_5.4_Å_eV": {"rev-vdW-DF2": -0.25, "RPBE": -0.23, "BEEF-vdW": -0.22, "r²SCAN+rVV10": -0.25, "range": "0.03 eV, 13% of their mean size", "signs": "agree"}, "in_rev-vdW-DF2": {"move_off_the_site_Å": 0.42, "height_over_the_clean_face's_outermost_atoms_Å": 0.03, "nearest_neighbours_Å": {"Si": [2.64, 2.64], "Sc": [2.75, 2.75, 2.75, 2.75, 3.32, 3.32]}, "bader_charge_e": -0.78, "largest_move_of_a_film_atom_Å": 0.15, "it_and_its_neighbours_Å": "Ta 0.00 0.00 0.03; Si 0.00 -1.73 -1.96; Si 0.00 1.73 -1.96; Sc 2.04 -1.84 0.04; Sc -2.04 -1.84 0.04; Sc -2.04 1.84 0.04; Sc 2.04 1.84 0.04; Sc -1.99 0.00 -2.63; Sc 1.99 0.00 -2.63"}}, {"site_under_the_outermost_atoms_Å": 2.1, "the_guest_lies": "beside or over the vacancy, rather than in it", "formation_energy_eV": {"rev-vdW-DF2": 3.31, "RPBE": 3.12, "BEEF-vdW": 3.26, "r²SCAN+rVV10": 3.46, "range": "0.34 eV, 10% of their mean size", "signs": "agree"}, "energy_over_that_at_5.4_Å_eV": {"rev-vdW-DF2": -0.57, "RPBE": -0.64, "BEEF-vdW": -0.61, "r²SCAN+rVV10": -0.69, "range": "0.12 eV, 19% of their mean size", "signs": "agree"}, "in_rev-vdW-DF2": {"move_off_the_site_Å": 1.0, "height_over_the_clean_face's_outermost_atoms_Å": -1.39, "nearest_neighbours_Å": {"Si": [2.58, 2.77, 2.77], "Sc": [2.74, 2.74, 2.75, 2.76, 3.38]}, "bader_charge_e": -0.71, "largest_move_of_a_film_atom_Å": 1.41, "it_and_its_neighbours_Å": "Ta 0.00 0.00 -1.39; Si 0.00 -0.95 1.00; Sc 2.06 0.82 0.23; Sc -2.06 0.82 0.23; Sc -2.15 -1.07 -2.73; Sc 2.15 -1.07 -2.73; Si 0.00 -2.69 -2.07; Si 0.00 2.58 -0.39; Sc 0.00 0.70 -4.70"}}, {"site_under_the_outermost_atoms_Å": 5.4, "the_guest_lies": "in the site", "formation_energy_eV": {"rev-vdW-DF2": 3.87, "RPBE": 3.76, "BEEF-vdW": 3.87, "r²SCAN+rVV10": 4.16, "range": "0.40 eV, 10% of their mean size", "signs": "agree"}, "in_rev-vdW-DF2": {"move_off_the_site_Å": 0.15, "height_over_the_clean_face's_outermost_atoms_Å": -5.24, "nearest_neighbours_Å": {"Si": [2.55, 2.55], "Sc": [2.8, 2.8, 2.8, 2.8, 2.81, 3.01, 3.01]}, "bader_charge_e": -0.97, "largest_move_of_a_film_atom_Å": 0.2, "it_and_its_neighbours_Å": "Ta 0.00 0.00 -5.24; Si 0.00 1.85 -7.00; Si 0.00 -1.85 -7.00; Sc -2.03 -1.88 -4.78; Sc -2.03 1.88 -4.78; Sc 2.03 -1.88 -4.78; Sc 2.03 1.88 -4.78; Sc 0.00 0.00 -2.43; Sc -1.96 0.00 -7.52; Sc 1.96 0.00 -7.52"}}], "doubts": ["Some of these results are doubtful; see the notes after them."], "notes_on_the_results": {"doubts": ["The state at 2.1 Å has one of the film's atoms 1.4 Å off its site, so its energy includes that rearrangement.", "The state at 5.4 Å may be a magnet, as its test with spin gave no usable energy."]}, "run_times": ["rev-vdW-DF2 single points on a crystal at several volumes in VASP, 3 runs (1 to 4 atoms): 395 to 665 s each on 16 vCPUs (AMD EPYC).", "RPBE single points on a crystal at several volumes in VASP, 3 runs (1 to 4 atoms): 23 to 237 s each on 16 vCPUs (AMD EPYC).", "BEEF-vdW single points on a crystal at several volumes in VASP, 3 runs (1 to 4 atoms): 386 to 801 s each on 16 vCPUs (AMD EPYC, Intel Xeon).", "r²SCAN+rVV10 single points on a crystal at several volumes in VASP, 3 runs (1 to 4 atoms): 97 to 716 s each on 16 vCPUs (AMD EPYC, Intel Xeon).", "a search with the learned potential PET-MAD, 4 runs (48 atoms): 30 to 52 s each on 16 vCPUs (AMD EPYC, Intel Xeon).", "rev-vdW-DF2 relaxation of a slab in VASP, with the learned potential PET-MAD choosing the steps, 5 runs (48 atoms): 452 to 1,046 s each on 16 vCPUs (AMD EPYC, Intel Xeon).", "rev-vdW-DF2 single point on a slab in VASP, with Bader's charges by critic2, 4 runs (48 atoms): 404 to 491 s each on 16 vCPUs (AMD EPYC, Intel Xeon).", "RPBE, BEEF-vdW and r²SCAN+rVV10 single points on a slab in VASP, 4 runs (48 atoms): 854 to 1,888 s each on 16 vCPUs (AMD EPYC).", "rev-vdW-DF2 test for spin in VASP, 4 runs (48 atoms): 1,075 to 5,303 s each on 16 vCPUs (AMD EPYC, Intel Xeon)."]}